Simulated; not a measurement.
{"formula": "C15H8O7S", "space_group": "P-1", "property": "orbital make-up of the electronic states", "method": {"name": "r²SCAN+rVV10, with Löwdin's projections of the states", "program": "our DFT code", "known_error": "In our tests on 61 crystals, our DFT code and VASP agreed within 0.05 eV on a centre and 1 point on a share nine times in ten, but another choice of orbitals often changes a share by 10 to 60% of itself, and typically moves a centre by 0.1 eV, or by 0.3 for an early metal's d and 0.7 for a metal's p."}, "notes": ["Our DFT code projects the states on free atoms' orbitals, made orthogonal by Löwdin's method, and our own script averages over energy, so counts and shares are approximate.", "A shell's centre is the mean energy of the middle 80% of its filled states, over all its element's atoms, and its marks are the means around their 10% and 90% points. Its count includes its share of the bonds, so a formally empty shell has one too.", "Energies are from the valence-band top, and states are counted down to −12 eV. A shell may have gaps between its marks, so its centre is a mean and needn't be a level. Weight in a distant band can pull a mark far out, and the centre too.", "The shares of the highest filled and the lowest empty state are means over any states that are degenerate with them. Those within 0.3 eV can differ, since a flatter band nearby can outweigh that state.", "The rest of the states lies in shells that aren't named, such as most elements' outer s, or in no orbital, as between the atoms."], "caution": "Some of these results are doubtful; see the notes after them.", "structure": {"cell": {"a": 9.156, "b": 9.095, "c": 9.483, "alpha": 68.35, "beta": 63.8, "gamma": 61.03}, "sites": [["C", "2i", 0.0005, 0.094, 0.1629], ["C", "2i", 0.0244, 0.646, 0.1153], ["C", "2i", 0.0424, 0.5161, 0.2519], ["C", "2i", 0.0264, 0.9475, 0.2987], ["C", "2i", 0.1121, 0.2978, 0.947], ["C", "2i", 0.1373, 0.8514, 0.8956], ["C", "2i", 0.1286, 0.1721, 0.082], ["C", "2i", 0.153, 0.7194, 0.0353], ["C", "2i", 0.1777, 0.4579, 0.31], ["C", "2i", 0.1749, 0.8985, 0.3523], ["C", "2i", 0.2941, 0.6585, 0.0929], ["C", "2i", 0.2782, 0.1144, 0.1398], ["C", "2i", 0.3052, 0.5303, 0.2277], ["C", "2i", 0.2911, 0.9739, 0.279], ["C", "2i", 0.3785, 0.9093, 0.6739], ["H", "2i", 0.1837, 0.3571, 0.4161], ["H", "2i", 0.1854, 0.7942, 0.4553], ["H", "2i", 0.3522, 0.8442, 0.6172], ["H", "2i", 0.3928, 0.7141, 0.0304], ["H", "2i", 0.414, 0.4842, 0.2715], ["H", "2i", 0.364, 1.0383, 0.6062], ["H", "2i", 0.4015, 0.9345, 0.3186], ["H", "2i", 0.5103, 0.836, 0.6847], ["O", "2i", 0.0663, 0.1369, 0.6338], ["O", "2i", 0.0779, 0.5651, 0.6708], ["O", "2i", 0.2287, 0.382, 0.8708], ["O", "2i", 0.2585, 0.9198, 0.8347], ["O", "2i", 0.3499, 0.3114, 0.6045], ["O", "2i", 0.3505, 0.5671, 0.6433], ["O", "2i", 0.3883, 0.1793, 0.0774], ["S", "2i", 0.2707, 0.4509, 0.6831]], "relaxed_in": "r²SCAN+rVV10", "starting_structure": "a measured one from the Crystallography Open Database"}, "values": {"filled_shells": {"C 2p": {"electrons_per_atom": 2.6, "centre_eV": -5.28, "lower_mark_eV": -9.7, "upper_mark_eV": -1.3}, "H 1s": {"electrons_per_atom": 0.7, "centre_eV": -5.65, "lower_mark_eV": -9.8, "upper_mark_eV": -2.8}, "O 2p": {"electrons_per_atom": 4.4, "centre_eV": -4.52, "lower_mark_eV": -8.1, "upper_mark_eV": -1.0}, "S 3p": {"electrons_per_atom": 1.1, "centre_eV": -7.76, "lower_mark_eV": -10.7, "upper_mark_eV": -4.3}}, "shares_within_0.3_eV_of_the_valence_band_top_percent": {"C 2p": 65, "O 2p": 32, "H 1s": 1, "the rest": 2}, "shares_within_0.3_eV_of_the_conduction_band_bottom_percent": {"C 2p": 65, "O 2p": 32, "the rest": 2}, "shares_of_the_highest_filled_state_percent": {"C 2p": 67, "O 2p": 30, "H 1s": 1, "the rest": 2}, "shares_of_the_lowest_empty_state_percent": {"C 2p": 64, "O 2p": 34, "the rest": 2}}, "ground_state": {"method": "r²SCAN+rVV10", "program": "our DFT code", "energy_above_hull_meV_per_atom": 311, "magnetic_order": "none"}, "notes_on_the_results": {"notes": ["What a shell has below the lowest energy that is counted, as in the 2s bands of N, O and F, is left out, so its count can be short. That limit may run through a band here, so the marks and centres of S 3p may depend on it.", "The remaining notes are on the crystal's structure and ground state.", "Its volume ends 7% smaller than in the measured structure from which it began. The calculation leaves out thermal and zero-point expansion.", "In our tests on crystals of molecules, so narrow a gap in r²SCAN+rVV10 was typically 25 to 40% narrower than HSE06's, which may itself be too narrow."]}, "run_times": {"this_property": ["Our DFT code, r²SCAN+rVV10 single point with density of states (62 atoms, 48 k-points, 392-point k-mesh for the density of states): 8.9 min on 16 vCPUs (Intel Xeon)."]}}